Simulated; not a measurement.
{"formula": "La2Sc2Si2C", "space_group": "I4/mmm", "property": "electric field gradients and quadrupole couplings", "method": {"name": "r²SCAN", "program": "dft", "known_error": "In our tests on 74 crystals, 83 quadrupole couplings of various elements lay typically 10% from the measured ones, and within 25% four times in five, though small ones can be far off."}, "notes": ["The gradients are for atoms at rest. Vzz is the tensor's principal value of largest size. A coupling is the size of eQVzz/h, for the isotope's tabulated quadrupole moment Q (Stone, IAEA, INDC(NDS)-0833, 2021)."], "caution": "Some of these results are doubtful; see the notes after them.", "structure": {"cell": {"a": 4.478, "c": 15.977}, "sites": [["La", "4e", 0, 0, 0.1642], ["Sc", "4c", 0, 0.5, 0], ["Si", "4e", 0, 0, 0.3766], ["C", "2a", 0, 0, 0]], "relaxed_in": "r²SCAN", "starting_structure": "a guess, made by putting other elements into another crystal's structure, and relaxing or resizing it with learned potentials"}, "values": {"sites": {"La": {"Vzz_1e21_V_per_m2": -8.2, "asymmetry": 0.0, "isotope": "139La", "quadrupole_coupling_size_MHz": 40.9, "highest_NQR_line_MHz": 8.76}, "Sc": {"Vzz_1e21_V_per_m2": -10.3, "asymmetry": 0.0, "Vzz_axis": "at right angles to c (towards a neighbouring C)", "isotope": "45Sc", "quadrupole_coupling_size_MHz": 54.9, "highest_NQR_line_MHz": 11.8}, "Si": {"Vzz_1e21_V_per_m2": -0.02}, "C": {"Vzz_1e21_V_per_m2": 0.63, "asymmetry": 0.0}}}, "ground_state": {"method": "r²SCAN", "program": "dft", "energy_above_hull_meV_per_atom": 0, "magnetic_order": "none"}, "notes_on_the_results": {"notes": ["Among the atoms of Sc, Vzz lies along 2 different directions.", "At La, Si and C, a coarser mesh of k-points may change the gradient by up to a quarter, or by 0.04 × 10²¹ V/m² where it is small.", "At Si the asymmetry comes out as 0.00. Only Vzz is given as a value, and it shows only that the gradient is near zero, since in a metal so small a one may be mostly the k-mesh's noise."]}, "run_times": {"this_property": ["r²SCAN single point with electric field gradients (7 atoms, 2,700 k-points): 9 s on 16 vCPUs (AMD EPYC).", "r²SCAN single point with electric field gradients (7 atoms, 1,125 k-points): 15 s on 4 vCPUs (AMD EPYC).", "Together these used 3.4 vCPU-minutes."]}}